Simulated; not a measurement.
{"formula": "AcGeRuO6", "space_group": "P-31c", "property": "electric field gradients and quadrupole couplings", "method": {"name": "r²SCAN", "program": "dft", "known_error": "In our tests on 74 crystals, none a known magnet or with a U, 83 quadrupole couplings lay typically 10% from the measured ones, but small ones can be far off, and in four salts with nearly degenerate d orbitals Fe's Mössbauer splittings were mostly 1.6 to 3 times too large."}, "notes": ["The gradients are for atoms at rest. Vzz is the tensor's principal value of largest size. A coupling is the size of eQVzz/h, for the isotope's tabulated quadrupole moment Q (Stone, IAEA, INDC(NDS)-0833, 2021).", "We haven't compared a gradient at Ac with measurement, so the known error doesn't cover it.", "The gradients are those of the magnetic state, whose order, uneven filling of the orbitals or slight distortion can give a site a gradient or an asymmetry that the structure's symmetry forbids. Where it makes a site's atoms differ, the largest is given. An NQR line leaves out the hyperfine field of that order, which would split it.", "The values leave out spin–orbit coupling.", "The remaining notes are on the crystal's structure and ground state.", "A non-collinear magnetic order, of which none was calculated, may be lower.", "The magnetic orders were compared without spin–orbit coupling, which is strong on Ru, and can change which is lowest.", "r²SCAN can choose the wrong magnetic order, or give one to a crystal that really has none."], "caution": "Some of these results are doubtful; see the notes after them.", "values": {"sites": {"Ac": {"Vzz_1e21_V_per_m2": -29.7, "asymmetry": 0.01}, "Ge": {"Vzz_1e21_V_per_m2": 0.69, "asymmetry": 0.21, "isotope": "73Ge", "quadrupole_coupling_size_MHz": 3.29, "highest_NQR_line_MHz": 0.546}, "Ru": {"Vzz_1e21_V_per_m2": 2.55, "asymmetry": 0.14, "isotope": "101Ru", "quadrupole_coupling_size_MHz": 28.4, "highest_NQR_line_MHz": 8.49}, "O": {"Vzz_1e21_V_per_m2": 5.63, "asymmetry": 0.91, "Vzz_axis": "at 49° to its shortest bond (to Ge)", "isotope": "17O", "quadrupole_coupling_size_MHz": 3.48, "highest_NQR_line_MHz": 0.936}}}, "structure": {"cell": {"a": 5.113, "c": 10.758}, "sites": [["Ac", "2b", 0, 0, 0], ["Ge", "2c", "1/3", "2/3", 0.25], ["Ru", "2d", "2/3", "1/3", 0.25], ["O", "12i", 0.0075, 0.3831, 0.1504]], "relaxed_in": "r²SCAN", "starting_structure": "a calculated one from the Alexandria database"}, "ground_state": {"method": "r²SCAN", "program": "dft", "energy_above_hull_meV_per_atom": 0, "magnetic_order": "antiferromagnetic"}, "notes_on_the_results": {"notes": ["By Löwdin's projections, O's p orbital along the axis of Vzz holds 1.55 electrons, and the two across it 1.68 each on average. These counts move charge from anions to cations, so they compare only between sites with like neighbours, and to about 0.03 electron. In our tests an imbalance of under 0.2 electron followed the gradient poorly.", "Where the asymmetry is near 1, Vzz's sign and axis say little.", "The remaining notes are on the crystal's structure and ground state.", "Without a U, the gap in r²SCAN of a compound with moments on an open d shell can be several times too narrow."]}, "run_times": {"this_property": ["r²SCAN single point with electric field gradients (36 atoms, 128 k-points, spin-polarised): 2.2 min on 16 vCPUs (Intel Xeon).", "r²SCAN single point (36 atoms, 128 k-points, spin-polarised): 3.0 min on 16 vCPUs (Intel Xeon).", "Together these used 83 vCPU-minutes."]}}